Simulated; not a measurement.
{"formula": "CsLiSO4", "space_group": "Pnma", "property": "relaxed structure and ground state", "method": {"name": "MS2", "program": "VASP 6.6.1", "in_general": "The crystal is relaxed with density functional theory in VASP, a plane-wave PAW code, using MS2, a meta-GGA functional, with spin. DFT starts from a learned potential's guess (PET-MAD or PET-OMat) where that lies near the starting structure, and from the starting structure too where the guess goes far. A few collinear magnetic orders are tried wherever a moment survives, and the relaxation keeps the starting symmetry unless such an order lowers it. All this is at 0 K, for perfectly ordered crystals, without zero-point energy, spin–orbit coupling, a Hubbard U or long-range dispersion forces. VASP gives the energies, forces and stresses, and our own optimiser moves the atoms and the cell, with the stress corrected for the finite cutoff. In our tests, runs on one structure settled in states up to 0.17 eV per atom apart, and volumes were up to 8% too small."}, "values": {"volume_Å3_per_atom": 16.22, "density_g_per_cm3": 3.45, "formation_energy_eV_per_atom": -1.953, "band_gap_eV": 5.89, "least_direct_gap_eV": 5.89, "magnetic_order": "none"}, "structure": {"cell": {"a": 8.731, "b": 5.446, "c": 9.549}, "sites": [["Cs", "4c", 0.0046, 0.25, 0.2152], ["Li", "4c", 0.3239, 0.25, 0.9162], ["S", "4c", 0.2091, 0.25, 0.5796], ["O", "4c", 0.0406, 0.25, 0.5822], ["O", "4c", 0.2693, 0.25, 0.7239], ["O", "8d", 0.234, 0.5289, 0.0054]], "relaxed_in": "MS2", "starting_structure": "a measured one from the Crystallography Open Database", "before_relaxation": {"space_group": "Pnma", "cell": {"a": 8.82, "b": 5.456, "c": 9.456}, "sites": [["Cs", "4c", 0.0015, 0.25, 0.2157], ["Li", "4c", 0.331, 0.25, 0.916], ["S", "4c", 0.204, 0.25, 0.5831], ["O", "4c", 0.0412, 0.25, 0.594], ["O", "4c", 0.2632, 0.25, 0.726], ["O", "8d", 0.2391, 0.5325, 0.0101]]}}, "measured": ["Measured at an unlisted temperature: a = 8.820 Å, b = 5.456 Å and c = 9.456 Å (Doklady Akademii Nauk SSSR 247, 1384, 1979; COD 1530212). The relaxed volume is 0.2% smaller. In the measured cell, the relaxed fractional coordinates put every atom within 0.12 Å of its measured place."], "notes_on_the_results": {"notes": ["Relaxed CsLiSO₄: space group Pnma, 28 atoms in the primitive cell, 16.22 Å³ per atom, 3.45 g/cm³", "Neighbours: Cs has 11 O at 3.20 to 3.67 Å and 2 Li at 3.65 Å [4 more O at 3.79 to 3.87 Å]. Li has 4 O (1 at 1.89, 1 at 1.90 and 2 at 1.91 Å) [LiO₄ tetrahedron, angles 105 to 114°]. S has 4 O (1 at 1.47 and 3 at 1.48 Å). O1 has 1 S at 1.47 Å, 1 Li at 1.89 Å and 3 Cs (2 at 3.36 and 1 at 3.52 Å). O2 has 1 S at 1.48 Å, 1 Li at 1.90 Å and 4 Cs (2 at 3.36 and 2 at 3.67 Å). O3 has 1 S at 1.48 Å, 1 Li at 1.91 Å and 2 Cs at 3.20 and 3.21 Å. The shortest Cs–S distance is 3.82 Å.", "DFT ends in this structure both from the starting structure and from a learned potential's guess.", "Formation energy: −1.953 eV per atom, from bcc Cs (space group Im-3m), bcc Li (space group Im-3m), orthorhombic S₈ (space group Fddd) and O₂ molecules.", "Magnetism: no moments survive from a start with parallel spins.", "Band gap (MS2): 5.89 eV, direct, at Γ."]}, "run_times": {"this_calculation": ["The learned potential PET-MAD, first guess at the structure, which DFT may not use (28 atoms): 19 s on 4 vCPUs (Intel Xeon).", "VASP, MS2 single point, 2 runs (28 atoms, 12 k-points, spin-polarised, light settings): 7.3 to 8.2 min each on 4 vCPUs (Intel Xeon).", "VASP, MS2 single point (28 atoms, 54 k-points): 7.2 min on 16 vCPUs (AMD EPYC).", "The learned potential PET-OMat, finite-difference Hessian to precondition DFT's relaxation, 2 runs (28 atoms): 11 to 12 s each on 4 vCPUs (AMD EPYC).", "VASP, MS2 relaxation, 2 runs (28 atoms, 12 k-points): 6.9 min (4 steps) and 7.5 min (5 steps) on 16 vCPUs (Intel Xeon).", "VASP, MS2 single point with band energies (28 atoms, 24 k-points, bands at 39 k-points): 9.2 min on 16 vCPUs (Intel Xeon).", "Together these used 9.3 vCPU-hours."]}}